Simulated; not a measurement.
{"formula": "AlZrSbO6", "space_group": "P4_2nm", "property": "Seebeck coefficient against doping and temperature", "of": {"carriers": "holes"}, "method": {"name": "Boltzmann equation at a constant relaxation time, on HSE06's bands with spin–orbit coupling, as our own script fitted them to its levels and r²SCAN's", "program": "The DFT code and BoltzTraP2 26.3.1", "known_error": "In our only tests with gaps over 1 eV in r²SCAN, on three oxides and TiCoSb, whose gaps reach 2.2 eV, it fell short of all 14 measured coefficients, typically by a third. Our checks add no k-points between the lines that a note describes, so a value can occasionally be off by several times what they show, above all where many bands cross near an edge, as in a supercell."}, "notes": ["Each mass is that of one parabolic band with as many holes and the same conductivity or Seebeck coefficient.", "The values without an axis are for grains of all orientations side by side.", "While one sign of carrier conducts, the coefficient depends on how the relaxation time changes with energy, and not on its length. The second set of values has scattering in proportion to the density of states, which in doped crystals missed measurements by more, nearly always falling short, and sometimes had the wrong sign.", "The highest power factor is sought among the dopings of 10¹⁷ to 10²¹ per cm³ that give the coefficient the carriers' own sign, and leave the Fermi level within 0.5 eV of the gap.", "Doping only moves the Fermi level in the static crystal's bands, which is crude at 10²¹ per cm³. Phonon drag and polarons are left out, and whether the crystal can be so doped or so heated isn't calculated.", "The remaining notes are on the crystal's structure and ground state.", "The gap in r²SCAN is typically 20 to 30% too narrow, by our tests."], "values": {"net_doping_per_cm3": [1e+18, 1e+19, 1e+20, 1e+21], "seebeck_coefficient_microvolt_per_K": {"300 K": [558, 361, 173, 51], "600 K": [649, 451, 257, 96], "900 K": [703, 505, 309, 132]}, "seebeck_coefficient_with_scattering_by_density_of_states_microvolt_per_K": {"300 K": [516, 319, 134, 27], "600 K": [598, 400, 208, 55], "900 K": [647, 449, 254, 80]}, "seebeck_coefficient_by_axis_microvolt_per_K": {"a": {"300 K": [558, 361, 173, 51], "600 K": [649, 451, 257, 96], "900 K": [702, 504, 308, 131]}, "c": {"300 K": [559, 361, 174, null], "600 K": [649, 451, 258, 97], "900 K": [704, 506, 310, 135]}}, "conductivity_over_relaxation_time_1e18_per_ohm_m_s": {"300 K": [0.017, 0.17, 1.7, 15], "600 K": [0.016, 0.16, 1.6, 14], "900 K": [0.015, 0.15, 1.5, 13]}, "conductivity_over_relaxation_time_by_axis_1e18_per_ohm_m_s": {"a": {"300 K": [0.017, 0.17, 1.7, 15], "600 K": [0.016, 0.16, 1.6, 15], "900 K": [0.015, 0.15, 1.5, 14]}, "c": {"300 K": [0.015, 0.15, 1.5, 14], "600 K": [0.015, 0.15, 1.4, 13], "900 K": [0.014, 0.14, 1.4, 12]}}, "fermi_level_below_the_valence_band_top_eV": {"300 K": [-0.1, -0.04, 0.03, 0.2], "600 K": [-0.26, -0.14, -0.01, 0.19], "900 K": [-0.44, -0.27, -0.08, 0.17]}, "conductivity_mass_in_electron_masses": {"300 K": [1.7, 1.7, 1.7, 1.9], "600 K": [1.8, 1.8, 1.8, 2.0], "900 K": [1.9, 1.9, 1.9, 2.1]}, "seebeck_mass_in_electron_masses": {"300 K": [1.7, 1.6, 1.6, 1.7], "600 K": [1.7, 1.7, 1.7, 1.7], "900 K": [1.7, 1.7, 1.7, 1.7]}, "highest_power_factor_over_relaxation_time_1e10_W_per_m_K2_s": {"300 K": 5.1, "600 K": 14, "900 K": 24}, "doping_at_that_power_factor_per_cm3": {"300 K": 2e+20, "600 K": 5e+20, "900 K": 8e+20}, "seebeck_coefficient_at_that_power_factor_microvolt_per_K": {"300 K": 136, "600 K": 135, "900 K": 150}, "gap_of_these_bands_eV": 4.41}, "structure": {"cell": {"a": 4.658, "c": 9.209}, "sites": [["Al", "2a", 0, 0, 0], ["Zr", "2a", 0, 0, 0.3315], ["Sb", "2a", 0, 0, 0.6663], ["O", "4c", 0.1839, 0.1839, 0.8373], ["O", "4c", 0.1973, 0.1973, 0.1557], ["O", "4c", 0.2049, 0.2049, 0.5073]], "relaxed_in": "r²SCAN", "starting_structure": "a calculated one from the Alexandria database"}, "ground_state": {"method": "r²SCAN", "program": "dft", "energy_above_hull_meV_per_atom": 60, "magnetic_order": "none"}, "notes_on_the_results": {"notes": ["The bands are r²SCAN's, corrected by a fit to HSE06's own levels at 36 k-points. Near the edges the fit misses a point that is left out of it by about 2 meV, on average.", "The bands have a gap of 4.41 eV, against a gap of 3.26 eV in r²SCAN with spin–orbit coupling.", "Within 0.3 eV of their top, the valence bands have maxima at Γ (one valley).", "The sums count the calculated bands' states within 1.2 eV of the band edges, with BoltzTraP2's limit on the Fermi function's argument (fd._FD_XMAX) set to 60. For the second set, our script finds the mean squared velocity at each energy in bins of 0.005 meV, on up to eight randomly shifted k-meshes.", "BoltzTraP2 interpolated the bands from 281 k-points that symmetry leaves distinct, and misses further points near the edges by about 1 meV. The crystal's lattice planes lie up to 9.2 Å apart, so each k-point near a band edge was put on a line of 12 across the zone, at right angles to those planes. As a check, the sums were repeated with lines of half as many, and with a Fourier series that is smoother from one line to the next, each time with other random shifts. That changes the given tables of Seebeck coefficients and conductivities by 5% or less, with a coefficient's size taken as at least 86 μV/K and at most 500. Any that it changes by over 5%, or doesn't give, is null, as is an axis's coefficient wherever its conductivity is. So is any mass or power factor that rests on one, or itself changes by over 10%, or whose best doping isn't settled."]}, "run_times": {"this_property": ["r²SCAN+SOC single point with band energies, 4 runs (18 atoms, 75 k-points): from 15 s (bands at 6 k-points) to 48 s (bands at 63 k-points) on 16 vCPUs (Intel Xeon), summing to 2.1 min.", "Gaussian-process model of a hybrid's correction to the bands, 3 runs: 2 s each on 4 vCPUs (AMD EPYC), summing to 6 s.", "HSE06+SOC single point with band energies, 2 runs (18 atoms, 18 k-points, light settings): 4.0 min (bands at 12 k-points) and 7.8 min (bands at 18 k-points) on 16 vCPUs (Intel Xeon).", "r²SCAN+SOC single point with band energies, 2 runs (18 atoms, 75 k-points, bands at 97 k-points): 49 s to 1.8 min each on 16 vCPUs (Intel Xeon).", "BoltzTraP2, band interpolation and Boltzmann transport, 3 runs (18 atoms, 18 bands): from 24 s (186 irreducible k-points) to 31 s (281 irreducible k-points) on 4 vCPUs (AMD EPYC), summing to 82 s.", "BoltzTraP2, band interpolation and search for valleys (18 atoms, 18 bands, 93 irreducible k-points): 2 s on 4 vCPUs (AMD EPYC).", "Together these used 4.5 vCPU-hours."]}}